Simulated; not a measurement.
{"film": "amorphous In–Ga–Zn oxide (In:Ga:Zn = 4:2:3)", "defect": "one H in an oxygen vacancy", "method": "Plane-wave PAW DFT in VASP 6.6.1, with the potentials In_d, Ga_d_GW, Zn, O and H, at 450 eV, in a periodic amorphous cell of about 72 metal atoms, made self-consistent at the one k-point (¼, ¼, ¼). Each run begins with a rough one in PBEsol, which in a charged cell gives a BRMIX warning, as it starts from neutral atoms. Every run is a single point at a structure that r²SCAN relaxed in our DFT code, in a cell that a learned potential had quenched. A defect's structure is a minimum from a search about one site. It needn't be the lowest there, nor its charge the stable one. The cell has one defect for about 100 O, and a uniform background cancels any charge. Its O are matched to the perfect film's by the least movement, which also names any vacant site, and a distance from the defect is from the nearest of that site and its H. r²SCAN and LAK are meta-GGAs, and HSE06 is a screened hybrid. A shift is a core electron's binding energy, as XPS sees it, less its element's mean in the perfect cell. An initial-state shift has no hole, and is that of the depth of r²SCAN's 1s level, for the metals too. A shift with the hole comes from the cost in total energy of taking an electron from one atom's O 1s, In 3d, Ga 2p or Zn 2p shell and out of the cell, while the valence electrons relax, without spin, and the atoms and the other core electrons are held. That cost less the 1s level's depth is set against its mean over eight O, or two atoms of that metal, drawn at random from the perfect cell, and the difference is added to the initial-state shift. A defect's cell is aligned with the perfect one on the levels of the half of the atoms that lie furthest from the defect. The atoms described are any hydroxyl's O, the nearest metal to any H on metal and, where electrons are trapped, the nearby metal or pair of metals whose spheres gain most s electrons in r²SCAN. Beside an H, those must also match the metals that hold the electrons in our DFT code. If that leaves no O or no metal, the most changed one is added, which is that within 4 Å whose 1s level the defect moves most, up or down. In, Ga and Zn count as bonded to O within 2.65, 2.35 and 2.5 Å, and to H within 2.45, 2.2 and 2.25, and H to O within 1.3.", "film's_making": "The film is modelled by 6 cubic, periodic and stoichiometric cells of 168 atoms, with no surface and no hydrogen of their own. A learned potential cooled each from a melt, at 10 K/ps from 1,900 to 700 K, at no pressure. 2 more of this film's cells were dropped for beginning to crystallise. r²SCAN relaxed the cells to zero pressure, though a cube keeps a shear stress of about 1 GPa, and aged them: it put a vacancy (neutral, and +2) or a proton at each O, or a hydride beside each metal atom, relaxed, undid that and relaxed again, and kept any form that was over 0.04 eV lower with no O–O or metal–metal bond. A wider search can still find lower ones. A sputtered or ALD film isn't made so, and its structure may differ.", "known_errors": "An initial-state shift can have the wrong sign beside a defect: in our first 450 or so defects, r²SCAN's hole added 0.4 to 1.0 eV at a hydroxyl, and took 0.3 to 1.0 eV from a metal with trapped electrons, 0.2 ± 0.1 from a hydride's metal and 0.1 ± 0.2 from an O beside a vacancy. Beside a charged defect that was alone, with no free carriers, the shifts would be roughly 0.2 eV higher for each positive charge and lower for each negative one, which can be 100% of them, and that isn't added. The few drawn atoms leave the zero of the shifts with a hole unsure by about 0.04 eV, or 8% of a shift of 0.5 eV. In five defects' cells, a cutoff of 600 eV or four k-points moved r²SCAN's shifts by at most 0.01 eV, or 2% of their mean size. Between gases, such shifts were within about 5% of those of PySCF with all electrons, though each metal had only two or three gases. No larger cell was tried, and no second code has repeated a film.", "lab_check": "Against hydroxyls' measured O 1s shifts in eight crystalline hydroxides and oxyhydroxides, r²SCAN's were 14% (0.16 eV) off on average, mostly too small, which passes our bar of 25%. LAK's and HSE06's were 12% off. In amorphous InGaZnO₄, ZnGa₂O₄ and ZnAl₂O₄, seven separations of O 1s from a metal's line, less the same in that metal's own oxide, were 92% (0.23 eV) off in r²SCAN, which misses that bar, though the sources themselves scatter by 0.1 to 0.3 eV. The shifts of metal–metal bonds in GaSe and InSe had the right sign and were 33% too small, but are too few for a test. No shift at a vacancy or a hydride was checked.", "series": "XPS shifts: single H atoms in oxygen vacancies in amorphous In–Ga–Zn oxide (In:Ga:Zn = 4:2:3)", "cell": {"name": "cell 2, site 113", "atoms_with_no_defect": "In32 Ga16 Zn24 O96", "side_Å": 12.93, "film's_density_g/cm³": 6.04}, "charge": "−1", "hydrogen_is": "H on metal", "metals_about_the_vacant_site_in_the_perfect_film": "In3", "atoms_within_4_Å_of_the_defect_or_described_below,_by_their_numbers_in_this_cell,_xyz_in_Å": "the vacant site: -0.55 -0.62 0.97; H 167: 0.00 0.00 0.00; In 14: -0.85 0.87 1.75; In 3: -0.13 -1.38 -1.13; In 15: -0.65 -1.64 2.86; In 16: 1.85 1.26 -0.53; O 94: 0.69 -2.77 0.37; O 112: -0.11 2.35 -1.02; O 158: 1.51 -0.30 -2.15; O 109: 1.05 2.08 1.34; O 88: -2.52 1.22 0.30; O 120: 2.72 -0.70 0.10; Ga 36: -1.77 1.74 -1.34; O 136: -2.04 -2.25 -0.86; O 87: 1.53 -1.33 2.85; O 159: -1.86 0.09 -2.22; Ga 44: 2.10 -1.97 1.26; Zn 57: -3.07 -2.43 0.86; O 141: -2.97 -1.77 2.70; O 153: -0.71 -3.81 2.53; O 95: -1.72 2.21 3.05; O 103: 0.60 -2.77 -2.54; Zn 60: 3.17 -1.36 -1.84; Ga 41: 0.17 -4.46 0.97; Ga 46: -3.39 -0.96 -1.81; In 6: 0.01 3.97 0.23", "about_this_form": ["In r²SCAN this form's highest filled level lies over the conduction edge or within 0.3 eV of it, so in a larger cell the band may take its electrons.", "Its H is bonded as at charge +1, and metals nearby trap the two further electrons. Except in Ga-rich films with no In, such forms nearly always lie over their site's form at +1 in HSE06, even with the Fermi level at the conduction edge."], "atoms": [{"line": "O 1s of atom 112", "is": "the most changed O within 4 Å", "neighbours_(and_how_many_O_each_metal_has)": "Ga at 1.80 Å (4 O), In at 2.04 Å (5 O), In at 2.29 Å (6 O)", "from_the_defect_Å": 2.56, "in_the_perfect_film": "Ga at 1.86 Å (5 O), In at 2.07 Å (5 O), In at 2.23 Å (5 O), In at 2.40 Å (6 O)", "moved_from_there_Å": 0.46, "initial-state_shift_in_r²SCAN_eV": -0.27, "of_which_the_change_from_the_perfect_film_eV": -0.63, "shift_with_the_hole_eV": {"r²SCAN": -0.25, "LAK": -0.25, "HSE06": -0.25}}, {"line": "In 3d of atom 3", "is": "the nearest metal to an H on metal", "neighbours": "O at 2.11, 2.11, 2.20, 2.21 and 2.53 Å; H at 1.79 Å; nearest metal Ga at 3.32 Å", "from_the_defect_Å": 1.79, "in_the_perfect_film": "O at 2.09, 2.11, 2.15, 2.17, 2.21 and 2.45 Å; nearest metal Ga at 3.29 Å", "moved_from_there_Å": 0.21, "initial-state_shift_in_r²SCAN_eV": 0.15, "of_which_the_change_from_the_perfect_film_eV": 0.24, "shift_with_the_hole_eV": {"r²SCAN": -0.03, "LAK": -0.04, "HSE06": -0.03}}, {"line": "In 3d of atom 14", "is": "a metal with a share of the trapped electrons", "neighbours": "O at 2.06, 2.24 and 2.29 Å; H at 2.13 Å; nearest metal In at 2.75 Å", "from_the_defect_Å": 1.7, "in_the_perfect_film": "O at 2.04, 2.05, 2.15, 2.16 and 2.23 Å; nearest metal Ga at 3.11 Å", "moved_from_there_Å": 0.66, "s_electrons_gained_in_r²SCAN": 0.15, "initial-state_shift_in_r²SCAN_eV": 0.18, "of_which_the_change_from_the_perfect_film_eV": 0.5, "shift_with_the_hole_eV": {"r²SCAN": -0.39, "LAK": -0.44, "HSE06": -0.41}}, {"line": "In 3d of atom 15", "is": "a metal with a share of the trapped electrons", "neighbours": "O at 2.09, 2.20, 2.20 and 2.33 Å; nearest metal In at 2.75 Å", "from_the_defect_Å": 2.15, "in_the_perfect_film": "O at 2.07, 2.10, 2.14, 2.18 and 2.23 Å; nearest metal Ga at 3.13 Å", "moved_from_there_Å": 0.16, "s_electrons_gained_in_r²SCAN": 0.13, "initial-state_shift_in_r²SCAN_eV": 0.07, "of_which_the_change_from_the_perfect_film_eV": 0.07, "shift_with_the_hole_eV": {"r²SCAN": -0.39, "LAK": -0.42, "HSE06": -0.42}}], "other_atoms_within_4_Å": {"columns": "the atom (and its neighbours), its distance from the defect in Å, its initial-state shift in r²SCAN, and the change in that from the perfect film, in eV", "rows": ["In 16 (6 O and 1 H, was 6 O) 2.30 -0.03 0.13", "O 94 (InGa2) 2.56 0.04 0.14", "O 158 (In3Zn) 2.64 -0.42 -0.26", "O 109 (In4, was In3) 2.69 -0.06 0.54", "O 88 (In2Ga) 2.78 0.06 0.46", "O 120 (In2GaZn) 2.81 0.01 0.12", "Ga 36 (4 O, was 5 O) 2.82 -0.08 -0.10", "O 136 (InGaZn2) 2.87 -0.02 0.29", "O 87 (In2Ga) 2.89 -0.44 -0.07", "O 159 (InGa2Zn) 2.90 0.76 0.06", "Ga 44 (4 O) 2.99 -0.48 0.04", "Zn 57 (4 O) 3.11 0.03 0.22", "O 141 (InGaZn) 3.19 -0.13 -0.06", "O 153 (InGa2) 3.56 0.17 -0.05", "O 95 (InZn2) 3.69 -0.62 -0.43", "O 103 (InGa2) 3.81 0.48 0.07", "Zn 60 (5 O) 3.91 -0.04 -0.05", "Ga 41 (4 O) 3.91 0.18 0.08", "Ga 46 (5 O) 3.96 0.16 0.07", "In 6 (5 O) 3.97 0.02 -0.30"]}, "initial-state_shifts_in_r²SCAN_of_the_cell's_95_O": {"mean_change_from_the_perfect_film_of_the_13_within_4_Å_eV": 0.01, "greatest_eV": {"here": 0.79, "at_the_same_sites_in_the_perfect_film": 0.83}, "number_over_+0.8_eV": {"here": 0, "at_the_same_sites_in_the_perfect_film": 1}}, "rough_addition_to_the_shifts_beside_the_defect_if_it_were_alone,_with_no_background_or_free_carriers,_as_a_point_charge_in_the_film's_calculated_static_permittivity_eV": -0.2, "mean_seconds_for_one_hole_on_16_vCPUs,_with_the_last_two_starting_from_r²SCAN's_orbitals": {"the start in PBEsol": 238, "r²SCAN": 394, "LAK": 502, "HSE06": 2432}, "run_times": ["r²SCAN ground state, with core levels and field gradients, in VASP, 2 runs (168 atoms): 508 to 635 s each on 16 vCPUs (AMD EPYC, Intel Xeon).", "single points with a core hole in r²SCAN, then LAK, then HSE06, in VASP, 4 runs (168 atoms): 2,942 to 4,535 s each on 16 vCPUs (AMD EPYC, Intel Xeon).", "LAK ground state, with core levels and field gradients, in VASP (168 atoms): 1,312 s on 16 vCPUs (Intel Xeon).", "HSE06 ground state, with core levels and field gradients, in VASP (168 atoms): 3,791 s on 16 vCPUs (AMD EPYC)."]}